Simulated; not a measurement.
{"material": "monolayer α-In₂Se₃ (tetrahedral In down) on Re(10-10)", "family": "contacts to monolayer semiconductors", "design": {"channel": "tetra-down-In2Se3", "contact": "Re", "face": "(10-10)"}, "system": "monolayer α-In₂Se₃ (tetrahedral In down) on Re(10-10)", "channel": "α-In₂Se₃ (tetrahedral In down)", "contact": "Re", "contact_structure": "hcp", "contact_face": "(10-10)", "method": "One unstrained sheet on a slab of the contact, relaxed in r²SCAN+rVV10 by our DFT code, with 0.1 eV of Gaussian smearing, from a structure that the learned potential PET-MAD had chosen and relaxed. The free sheet's HSE06 band edges, with spin–orbit shifts from r²SCAN in VASP, are placed by the electrostatic potential at the sheet's innermost atoms. The values are the cells' weighted mean.", "check_against_measurements": {"summary": "Against published spectra of 18 monolayers on clean conductors (such as those of Bruix et al.), hole barriers were 0.20 eV off (root mean square, and 0.64 at worst), and the change from one channel to another 0.13 eV off, while three monolayer transistors' electron barriers (Xing et al. and Liu et al.) were 0.16 to 0.63 eV under the calculated ones. The change from one contact to another is much less sure: in those spectra it was 0.23 eV off, no better than predicting no change (0.20), and in devices, mostly of thicker flakes that were calculated as one sheet, it was 0.34 eV off against 0.42, a gain that rests on one laboratory's series, with only 5 of 14 large calculated changes measured at half their size or more. One more measured contact gave no result, as its relaxation didn't settle. A later comparison, with one spectrum each of MoSSe, WSSe, PtTe₂, phosphorene, arsenene and PbI₂ (such as that of Sakano et al.), was worse: their hole barriers were 0.38 eV off (0.73 for phosphorene), and a change of channel 0.41 eV, against 0.73 for predicting none. Beyond those, only the dichalcogenides of Mo and W, PtSe₂, InSe and GaSe were compared. The other properties, the metallic compounds and most of the other contacts weren't.", "properties": {"electron barrier": {"bar": "missed, with an error of 0.23 eV in a change of contact in spectra, against 0.20 for predicting no change, though it met the bar in devices and, over all the spectra, for a change of channel", "least_change_taken_as_resolved": "0.45 eV"}, "hole barrier": {"bar": "missed, with an error of 0.23 eV in a change of contact in spectra, against 0.20 for predicting no change, though it met the bar in devices and, over all the spectra, for a change of channel", "least_change_taken_as_resolved": "0.45 eV"}}, "failed": {"a barrier's change between two contacts, against spectra": "an error in a change of 0.23 eV, against a bar of 0.40 and 0.20 for predicting no change, though it beat that against devices"}}, "limits": "This is an ideal, clean and static contact to an undoped sheet, unlike a metal that is evaporated straight onto one. The free sheet's edges are moved rigidly, which leaves out the contact's screening of the gap and the mixing of their states. Barriers read from transistors can be far lower. Only pure Fe, Co and Ni have spin, and no charge density wave is looked for, though a contact's free top layer can relax into one. The sheet can shift one thin slab's work function by up to about 0.3 eV.", "notes": ["its edges are moved with the potential at its middle, so once carriers enter a band that lies on one side, the barriers can be off by about 0.3 eV"], "caution": "Some of these results are doubtful; see the notes after them.", "definitions": "The electron barrier is the sheet's conduction edge less the Fermi level, and the hole barrier the Fermi level less its valence edge. The spacing is between the two facing planes of atoms. The work of separation parts the two without letting either relax.", "free_sheet": {"structure": "α", "lattice_A": [4.028, 4.028], "ionisation_energy_eV": 5.498, "electron_affinity_eV": 3.96}, "values": {"electron_barrier_eV": 0.262, "hole_barrier_eV": 1.276, "work_function_of_slab_underside_eV": 4.823, "vacuum_level_change_on_adding_sheet_eV": 0.293, "rigid_work_of_separation_J_per_m2": 4.596, "spacing_between_outer_planes_A": 1.8}, "cells": [{"contact_thickness": "8 planes", "contact_strains": [0.0285, -0.0243], "area_A2": 98.35, "weight": 0.5, "values": {"electron_barrier_eV": 0.26, "hole_barrier_eV": 1.277, "work_function_of_slab_underside_eV": 4.828, "vacuum_level_change_on_adding_sheet_eV": 0.288, "rigid_work_of_separation_J_per_m2": 4.649, "spacing_between_outer_planes_A": 1.796}, "largest_force_eV_per_A": 0.03, "structure_from_learned_potential": {"cell_A": [[0.0, 6.976, 0.0], [-14.097, -3.488, 0.0], [0.0, 0.0, 31.828]], "symbols": ["Se", "In", "Se", "In", "Se", "Se", "In", "Se", "In", "Se", "Se", "In", "Se", "In", "Se", "Se", "In", "Se", "In", "Se", "Se", "In", "Se", "In", "Se", "Se", "In", "Se", "In", "Se", "Se", "In", "Se", "In", "Se", "Re", "Re", "Re", "Re", "Re", "Re", "Re", "Re", "Re", "Re", "Re", "Re", "Re", "Re", "Re", "Re", "Re", "Re", "Re", "Re", "Re", "Re", "Re", "Re", "Re", "Re", "Re", "Re", "Re", "Re", "Re", "Re", "Re", "Re", "Re", "Re", "Re", "Re", "Re", "Re", "Re", "Re", "Re", "Re", "Re", "Re", "Re", "Re", "Re", "Re", "Re", "Re", "Re", "Re", "Re", "Re", "Re", "Re", "Re", "Re", "Re", "Re", "Re", "Re"], "positions_A": [[-17.585, 2.623, 16.189], [-18.334, 4.361, 19.246], [-17.814, 5.772, 21.596], [-15.996, 5.0, 23.391], [-17.905, 3.838, 24.828], [-13.407, 4.267, 16.937], [-13.926, 7.527, 18.627], [-13.976, 5.66, 20.419], [-11.491, 5.117, 21.344], [-13.668, 3.945, 23.532], [-15.766, 6.494, 16.428], [-15.504, 11.186, 18.736], [-15.513, 8.909, 20.254], [-14.026, 8.588, 22.462], [-15.724, 7.504, 24.233], [-8.611, 1.465, 16.419], [-8.892, 4.059, 18.596], [-9.1, 6.349, 20.068], [-7.579, 5.131, 22.201], [-9.862, 4.04, 23.138], [-10.493, 5.81, 16.388], [-12.347, 8.752, 16.752], [-11.07, 9.957, 19.567], [-9.55, 8.806, 21.68], [-11.691, 7.445, 22.72], [-5.401, 2.278, 16.376], [-4.167, 4.097, 19.12], [-5.063, 5.828, 21.174], [-3.929, 5.039, 23.448], [-6.131, 3.989, 24.336], [-6.942, 5.121, 17.14], [-7.038, 7.507, 18.605], [-7.305, 9.808, 20.38], [-5.626, 8.593, 23.33], [-7.933, 7.466, 23.496], [-1.781, 4.839, 14.758], [-3.535, 2.621, 14.796], [0.03, -0.037, 14.733], [-8.905, 3.101, 14.654], [-5.224, 0.416, 14.74], [-10.565, 0.901, 14.919], [-7.067, -1.733, 14.764], [-12.385, -1.33, 14.843], [-13.227, 1.06, 13.996], [-0.89, 2.4, 14.039], [-11.478, 3.267, 13.971], [-6.183, 2.873, 14.008], [-2.603, 0.25, 13.99], [-7.876, 0.636, 14.032], [-4.411, 4.993, 13.997], [-9.698, -1.512, 14.017], [-0.881, 5.886, 12.44], [-2.643, 3.706, 12.44], [-13.216, -2.398, 12.44], [-7.93, 4.142, 12.44], [-4.405, 1.526, 12.44], [-9.692, 1.962, 12.44], [-6.168, -0.654, 12.44], [-11.454, -0.218, 12.44], [-12.335, 2.18, 11.666], [0.0, 3.488, 11.666], [-10.573, -2.616, 11.666], [-5.286, 3.924, 11.666], [-1.762, 1.308, 11.666], [-7.049, 1.744, 11.666], [-3.524, -0.872, 11.666], [-8.811, -0.436, 11.666], [0.0, 6.976, 10.026], [-1.762, 4.796, 10.026], [-12.335, -1.308, 10.026], [-7.049, 5.232, 10.026], [-3.524, 2.616, 10.026], [-8.811, 3.052, 10.026], [-5.286, 0.436, 10.026], [-10.573, 0.872, 10.026], [-11.454, 3.27, 9.218], [-13.216, 1.09, 9.218], [-9.692, -1.526, 9.218], [-4.405, 5.014, 9.218], [-0.881, 2.398, 9.218], [-6.168, 2.834, 9.218], [-2.643, 0.218, 9.218], [-7.93, 0.654, 9.218], [-13.216, -2.398, 7.636], [-0.881, 5.886, 7.636], [-11.454, -0.218, 7.636], [-6.168, -0.654, 7.636], [-2.643, 3.706, 7.636], [-7.93, 4.142, 7.636], [-4.405, 1.526, 7.636], [-9.692, 1.962, 7.636], [-10.573, 4.36, 7.0], [-12.335, 2.18, 7.0], [-8.811, -0.436, 7.0], [-3.524, 6.104, 7.0], [0.0, 3.488, 7.0], [-5.286, 3.924, 7.0], [-1.762, 1.308, 7.0], [-7.049, 1.744, 7.0]]}, "structure_after_dft": {"cell_A": [[0.0, 6.976, 0.0], [-14.097, -3.488, 0.0], [0.0, 0.0, 31.828]], "symbols": ["Se", "In", "Se", "In", "Se", "Se", "In", "Se", "In", "Se", "Se", "In", "Se", "In", "Se", "Se", "In", "Se", "In", "Se", "Se", "In", "Se", "In", "Se", "Se", "In", "Se", "In", "Se", "Se", "In", "Se", "In", "Se", "Re", "Re", "Re", "Re", "Re", "Re", "Re", "Re", "Re", "Re", "Re", "Re", "Re", "Re", "Re", "Re", "Re", "Re", "Re", "Re", "Re", "Re", "Re", "Re", "Re", "Re", "Re", "Re", "Re", "Re", "Re", "Re", "Re", "Re", "Re", "Re", "Re", "Re", "Re", "Re", "Re", "Re", "Re", "Re", "Re", "Re", "Re", "Re", "Re", "Re", "Re", "Re", "Re", "Re", "Re", "Re", "Re", "Re", "Re", "Re", "Re", "Re", "Re", "Re"], "positions_A": [[-17.612, 2.605, 16.196], [-18.324, 4.34, 19.128], [-17.83, 5.9, 21.348], [-15.91, 5.085, 22.996], [-17.739, 3.874, 24.546], [-13.389, 4.242, 17.031], [-13.735, 7.607, 18.828], [-14.051, 5.643, 20.499], [-11.795, 4.842, 21.84], [-13.656, 3.88, 23.608], [-15.773, 6.475, 16.438], [-15.502, 11.176, 18.738], [-15.472, 8.945, 20.31], [-13.973, 8.525, 22.451], [-15.734, 7.472, 24.123], [-8.623, 1.435, 16.435], [-9.124, 4.081, 18.683], [-9.083, 6.388, 20.126], [-7.61, 5.158, 22.212], [-9.76, 3.976, 23.306], [-10.468, 5.66, 16.318], [-12.45, 8.69, 16.664], [-11.224, 9.903, 19.899], [-9.544, 8.758, 21.781], [-11.694, 7.351, 22.858], [-5.423, 2.281, 16.357], [-4.492, 4.174, 18.833], [-5.131, 5.924, 21.073], [-3.893, 5.055, 23.244], [-6.052, 3.96, 24.196], [-7.058, 5.156, 17.202], [-7.06, 7.505, 18.762], [-7.364, 9.84, 20.333], [-5.549, 8.573, 23.124], [-7.861, 7.474, 23.538], [-1.785, 4.821, 14.73], [-3.525, 2.628, 14.803], [0.041, -0.035, 14.773], [-8.893, 3.101, 14.686], [-5.211, 0.412, 14.717], [-10.566, 0.868, 14.893], [-7.041, -1.744, 14.812], [-12.375, -1.335, 14.764], [-13.232, 1.066, 13.97], [-0.876, 2.391, 14.007], [-11.452, 3.251, 13.948], [-6.177, 2.864, 13.979], [-2.607, 0.237, 13.967], [-7.88, 0.639, 14.008], [-4.396, 4.991, 13.976], [-9.657, -1.534, 13.966], [-0.881, 5.886, 12.433], [-2.643, 3.706, 12.433], [-13.216, -2.398, 12.433], [-7.93, 4.142, 12.433], [-4.405, 1.526, 12.433], [-9.692, 1.962, 12.433], [-6.168, -0.654, 12.433], [-11.454, -0.218, 12.433], [-12.335, 2.18, 11.654], [0.0, 3.488, 11.654], [-10.573, -2.616, 11.654], [-5.286, 3.924, 11.654], [-1.762, 1.308, 11.654], [-7.049, 1.744, 11.654], [-3.524, -0.872, 11.654], [-8.811, -0.436, 11.654], [0.0, 6.976, 10.028], [-1.762, 4.796, 10.028], [-12.335, -1.308, 10.028], [-7.049, 5.232, 10.028], [-3.524, 2.616, 10.028], [-8.811, 3.052, 10.028], [-5.286, 0.436, 10.028], [-10.573, 0.872, 10.028], [-11.454, 3.27, 9.26], [-13.216, 1.09, 9.26], [-9.692, -1.526, 9.26], [-4.405, 5.014, 9.26], [-0.881, 2.398, 9.26], [-6.168, 2.834, 9.26], [-2.643, 0.218, 9.26], [-7.93, 0.654, 9.26], [-13.216, -2.398, 7.659], [-0.881, 5.886, 7.659], [-11.454, -0.218, 7.659], [-6.168, -0.654, 7.659], [-2.643, 3.706, 7.659], [-7.93, 4.142, 7.659], [-4.405, 1.526, 7.659], [-9.692, 1.962, 7.659], [-10.573, 4.36, 7.007], [-12.335, 2.18, 7.007], [-8.811, -0.436, 7.007], [-3.524, 6.104, 7.007], [0.0, 3.488, 7.007], [-5.286, 3.924, 7.007], [-1.762, 1.308, 7.007], [-7.049, 1.744, 7.007]]}}, {"contact_thickness": "10 planes", "contact_strains": [0.0285, -0.0243], "area_A2": 98.35, "weight": 0.5, "values": {"electron_barrier_eV": 0.263, "hole_barrier_eV": 1.275, "work_function_of_slab_underside_eV": 4.817, "vacuum_level_change_on_adding_sheet_eV": 0.299, "rigid_work_of_separation_J_per_m2": 4.543, "spacing_between_outer_planes_A": 1.804}, "largest_force_eV_per_A": 0.031, "structure_from_learned_potential": {"cell_A": [[0.0, 6.976, 0.0], [-14.097, -3.488, 0.0], [0.0, 0.0, 34.112]], "symbols": ["Se", "In", "Se", "In", "Se", "Se", "In", "Se", "In", "Se", "Se", "In", "Se", "In", "Se", "Se", "In", "Se", "In", "Se", "Se", "In", "Se", "In", "Se", "Se", "In", "Se", "In", "Se", "Se", "In", "Se", "In", "Se", "Re", "Re", "Re", "Re", "Re", "Re", "Re", "Re", "Re", "Re", "Re", "Re", "Re", "Re", "Re", "Re", "Re", "Re", "Re", "Re", "Re", "Re", "Re", "Re", "Re", "Re", "Re", "Re", "Re", "Re", "Re", "Re", "Re", "Re", "Re", "Re", "Re", "Re", "Re", "Re", "Re", "Re", "Re", "Re", "Re", "Re", "Re", "Re", "Re", "Re", "Re", "Re", "Re", "Re", "Re", "Re", "Re", "Re", "Re", "Re", "Re", "Re", "Re", "Re", "Re", "Re", "Re", "Re", "Re", "Re", "Re", "Re", "Re", "Re", "Re", "Re", "Re", "Re", "Re", "Re"], "positions_A": [[-17.612, 2.604, 18.574], [-18.37, 4.441, 21.484], [-17.948, 5.662, 23.987], [-16.022, 4.792, 25.596], [-17.843, 3.562, 27.112], [-13.767, 3.889, 19.522], [-13.723, 6.843, 20.831], [-14.18, 5.197, 22.879], [-11.926, 4.626, 24.174], [-13.747, 3.547, 25.982], [-15.756, 6.498, 18.804], [-15.69, 10.605, 21.306], [-15.465, 8.295, 22.507], [-14.081, 8.216, 24.755], [-15.748, 7.235, 26.574], [-8.606, 1.419, 18.845], [-8.94, 3.916, 20.955], [-9.002, 6.215, 22.457], [-7.597, 4.899, 24.557], [-9.877, 3.701, 25.52], [-10.602, 5.714, 18.767], [-12.143, 8.706, 19.411], [-11.09, 9.775, 21.931], [-9.53, 8.52, 23.983], [-11.73, 7.158, 25.04], [-5.396, 2.273, 18.765], [-4.174, 4.031, 21.542], [-5.075, 5.754, 23.525], [-3.978, 4.74, 25.718], [-6.179, 3.759, 26.704], [-6.966, 5.054, 19.542], [-7.007, 7.324, 21.093], [-7.341, 9.694, 22.761], [-5.662, 8.329, 25.773], [-7.973, 7.204, 25.896], [-1.79, 4.838, 17.143], [-3.532, 2.61, 17.185], [0.047, -0.025, 17.16], [-8.906, 3.084, 17.072], [-5.234, 0.408, 17.133], [-10.575, 0.893, 17.352], [-7.067, -1.739, 17.166], [-12.37, -1.263, 17.086], [-13.239, 1.108, 16.399], [-0.867, 2.391, 16.433], [-11.48, 3.26, 16.381], [-6.189, 2.866, 16.399], [-2.608, 0.247, 16.382], [-7.885, 0.629, 16.434], [-4.42, 4.984, 16.387], [-9.67, -1.525, 16.405], [-0.881, 5.886, 14.838], [-2.643, 3.706, 14.838], [-13.216, -2.398, 14.838], [-7.93, 4.142, 14.838], [-4.405, 1.526, 14.838], [-9.692, 1.962, 14.838], [-6.168, -0.654, 14.838], [-11.454, -0.218, 14.838], [-12.335, 2.18, 14.049], [0.0, 3.488, 14.049], [-10.573, -2.616, 14.049], [-5.286, 3.924, 14.049], [-1.762, 1.308, 14.049], [-7.049, 1.744, 14.049], [-3.524, -0.872, 14.049], [-8.811, -0.436, 14.049], [0.0, 6.976, 12.429], [-1.762, 4.796, 12.429], [-12.335, -1.308, 12.429], [-7.049, 5.232, 12.429], [-3.524, 2.616, 12.429], [-8.811, 3.052, 12.429], [-5.286, 0.436, 12.429], [-10.573, 0.872, 12.429], [-11.454, 3.27, 11.654], [-13.216, 1.09, 11.654], [-9.692, -1.526, 11.654], [-4.405, 5.014, 11.654], [-0.881, 2.398, 11.654], [-6.168, 2.834, 11.654], [-2.643, 0.218, 11.654], [-7.93, 0.654, 11.654], [-13.216, -2.398, 10.035], [-0.881, 5.886, 10.035], [-11.454, -0.218, 10.035], [-6.168, -0.654, 10.035], [-2.643, 3.706, 10.035], [-7.93, 4.142, 10.035], [-4.405, 1.526, 10.035], [-9.692, 1.962, 10.035], [-10.573, 4.36, 9.22], [-12.335, 2.18, 9.22], [-8.811, -0.436, 9.22], [-3.524, 6.104, 9.22], [0.0, 3.488, 9.22], [-5.286, 3.924, 9.22], [-1.762, 1.308, 9.22], [-7.049, 1.744, 9.22], [-12.335, -1.308, 7.638], [0.0, 6.976, 7.638], [-10.573, 0.872, 7.638], [-5.286, 0.436, 7.638], [-1.762, 4.796, 7.638], [-7.049, 5.232, 7.638], [-3.524, 2.616, 7.638], [-8.811, 3.052, 7.638], [-9.692, -1.526, 7.0], [-11.454, 3.27, 7.0], [-7.93, 0.654, 7.0], [-2.643, 0.218, 7.0], [-13.216, 1.09, 7.0], [-4.405, 5.014, 7.0], [-0.881, 2.398, 7.0], [-6.168, 2.834, 7.0]]}, "structure_after_dft": {"cell_A": [[0.0, 6.976, 0.0], [-14.097, -3.488, 0.0], [0.0, 0.0, 34.112]], "symbols": ["Se", "In", "Se", "In", "Se", "Se", "In", "Se", "In", "Se", "Se", "In", "Se", "In", "Se", "Se", "In", "Se", "In", "Se", "Se", "In", "Se", "In", "Se", "Se", "In", "Se", "In", "Se", "Se", "In", "Se", "In", "Se", "Re", "Re", "Re", "Re", "Re", "Re", "Re", "Re", "Re", "Re", "Re", "Re", "Re", "Re", "Re", "Re", "Re", "Re", "Re", "Re", "Re", "Re", "Re", "Re", "Re", "Re", "Re", "Re", "Re", "Re", "Re", "Re", "Re", "Re", "Re", "Re", "Re", "Re", "Re", "Re", "Re", "Re", "Re", "Re", "Re", "Re", "Re", "Re", "Re", "Re", "Re", "Re", "Re", "Re", "Re", "Re", "Re", "Re", "Re", "Re", "Re", "Re", "Re", "Re", "Re", "Re", "Re", "Re", "Re", "Re", "Re", "Re", "Re", "Re", "Re", "Re", "Re", "Re", "Re", "Re"], "positions_A": [[-17.615, 2.601, 18.588], [-18.374, 4.315, 21.514], [-17.889, 5.878, 23.716], [-15.949, 5.066, 25.346], [-17.774, 3.864, 26.915], [-13.431, 4.213, 19.433], [-13.826, 7.518, 21.129], [-14.116, 5.6, 22.864], [-11.84, 4.82, 24.187], [-13.702, 3.846, 25.954], [-15.772, 6.48, 18.833], [-15.562, 11.126, 21.105], [-15.53, 8.888, 22.646], [-14.021, 8.497, 24.785], [-15.772, 7.451, 26.475], [-8.636, 1.453, 18.842], [-9.13, 4.05, 21.05], [-9.114, 6.359, 22.492], [-7.653, 5.135, 24.589], [-9.814, 3.953, 25.667], [-10.476, 5.662, 18.713], [-12.417, 8.699, 19.085], [-11.249, 9.891, 22.235], [-9.582, 8.739, 24.14], [-11.739, 7.329, 25.195], [-5.416, 2.284, 18.752], [-4.403, 4.188, 21.216], [-5.172, 5.89, 23.452], [-3.94, 5.042, 25.632], [-6.098, 3.94, 26.58], [-7.058, 5.135, 19.594], [-7.094, 7.476, 21.143], [-7.404, 9.806, 22.725], [-5.6, 8.554, 25.505], [-7.909, 7.451, 25.913], [-1.793, 4.823, 17.121], [-3.526, 2.629, 17.186], [0.045, -0.034, 17.157], [-8.887, 3.105, 17.075], [-5.21, 0.413, 17.112], [-10.565, 0.872, 17.287], [-7.045, -1.741, 17.201], [-12.373, -1.326, 17.149], [-13.234, 1.069, 16.371], [-0.88, 2.39, 16.401], [-11.459, 3.253, 16.345], [-6.179, 2.866, 16.375], [-2.61, 0.24, 16.358], [-7.884, 0.642, 16.4], [-4.404, 4.994, 16.366], [-9.665, -1.531, 16.36], [-0.881, 5.886, 14.828], [-2.643, 3.706, 14.828], [-13.216, -2.398, 14.828], [-7.93, 4.142, 14.828], [-4.405, 1.526, 14.828], [-9.692, 1.962, 14.828], [-6.168, -0.654, 14.828], [-11.454, -0.218, 14.828], [-12.335, 2.18, 14.045], [0.0, 3.488, 14.045], [-10.573, -2.616, 14.045], [-5.286, 3.924, 14.045], [-1.762, 1.308, 14.045], [-7.049, 1.744, 14.045], [-3.524, -0.872, 14.045], [-8.811, -0.436, 14.045], [0.0, 6.976, 12.44], [-1.762, 4.796, 12.44], [-12.335, -1.308, 12.44], [-7.049, 5.232, 12.44], [-3.524, 2.616, 12.44], [-8.811, 3.052, 12.44], [-5.286, 0.436, 12.44], [-10.573, 0.872, 12.44], [-11.454, 3.27, 11.663], [-13.216, 1.09, 11.663], [-9.692, -1.526, 11.663], [-4.405, 5.014, 11.663], [-0.881, 2.398, 11.663], [-6.168, 2.834, 11.663], [-2.643, 0.218, 11.663], [-7.93, 0.654, 11.663], [-13.216, -2.398, 10.043], [-0.881, 5.886, 10.043], [-11.454, -0.218, 10.043], [-6.168, -0.654, 10.043], [-2.643, 3.706, 10.043], [-7.93, 4.142, 10.043], [-4.405, 1.526, 10.043], [-9.692, 1.962, 10.043], [-10.573, 4.36, 9.277], [-12.335, 2.18, 9.277], [-8.811, -0.436, 9.277], [-3.524, 6.104, 9.277], [0.0, 3.488, 9.277], [-5.286, 3.924, 9.277], [-1.762, 1.308, 9.277], [-7.049, 1.744, 9.277], [-12.335, -1.308, 7.683], [0.0, 6.976, 7.683], [-10.573, 0.872, 7.683], [-5.286, 0.436, 7.683], [-1.762, 4.796, 7.683], [-7.049, 5.232, 7.683], [-3.524, 2.616, 7.683], [-8.811, 3.052, 7.683], [-9.692, -1.526, 7.026], [-11.454, 3.27, 7.026], [-7.93, 0.654, 7.026], [-2.643, 0.218, 7.026], [-13.216, 1.09, 7.026], [-4.405, 5.014, 7.026], [-0.881, 2.398, 7.026], [-6.168, 2.834, 7.026]]}}], "notes_on_the_results": {"notes": ["in the first cell, the atoms of the sheet's lowest plane lie from 1.42 to 2.43 Å over the contact's top plane, and the barriers are means over places that differ by up to 0.23 eV", "in the second cell, the atoms of the sheet's lowest plane lie from 1.43 to 2.43 Å over the contact's top plane, and the barriers are means over places that differ by up to 0.25 eV", "the sheet is polar, so its ionisation energy and affinity are those of the side that faces the contact; on the free sheet's far side the vacuum level differs from that side's by +1.36 eV, in r²SCAN", "in the slab's own method the sheet's conduction edge lies at +0.09 eV from the Fermi level, so with 0.1 eV of smearing electrons enter that band and hold the Fermi level there; the electron barrier uses HSE06's edge with its spin–orbit shift, which lies at +0.17 eV from that one", "a bond in the sheet has changed by over 10%, so the barriers only say where the free sheet's edges would lie"]}, "run_times": ["starting structure from the learned potential PET-MAD, 2 runs (99 to 115 atoms): 132 to 172 s each on 16 vCPUs (AMD EPYC).", "r²SCAN+rVV10 relaxation in our DFT code, 2 runs (99 to 115 atoms): 950 to 2,036 s each on 60 vCPUs (AMD EPYC, Intel Xeon).", "r²SCAN+rVV10 single point in our DFT code, 2 runs (99 to 115 atoms): 177 to 558 s each on 60 vCPUs (AMD EPYC).", "r²SCAN+rVV10 single points on the whole and its two parts in our DFT code, 2 runs (99 to 115 atoms): 231 to 415 s each on 60 vCPUs (AMD EPYC, Intel Xeon)."]}